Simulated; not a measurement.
{"formula": "TiNb4S8", "space_group": "P6_3/mmc", "property": "magnetic moments under pressure", "method": {"name": "r²SCAN, from cells of slightly less and more volume with the shape and atoms relaxed, at 0 K", "program": "dft", "known_error": "In our tests of r²SCAN on three strongly magnetic metals, the net moment's fall with pressure was within 12% of the measured one in two of them, but three times too small in YFe₂, and in 29 crystals whose d ln m/d ln V was 1 or more, another meta-GGA found no magnetic order in half, and typically differed by a factor of two in the rest."}, "notes": ["The remaining notes are on the crystal's structure and ground state.", "Without a U, r²SCAN can turn an insulating sulfide or selenide with moments into a metal, as r²SCAN did GaV₄S₈ in our tests, though most such metals had no gap in HSE06 either."], "caution": "Some of these results are doubtful; see the notes after them.", "values": {"log_moment_slope_with_log_volume": null, "hydrostatic_bulk_modulus_GPa": 83.0}, "structure": {"cell": {"a": 6.681, "c": 12.318}, "sites": [["Ti", "2a", 0, 0, 0], ["Nb", "2b", 0, 0, 0.25], ["Nb", "6h", 0.4946, 0.9892, 0.25], ["S", "4f", "1/3", "2/3", 0.1214], ["S", "12k", 0.1666, 0.3332, 0.6224]], "relaxed_in": "r²SCAN", "starting_structure": "a calculated one from the Materials Project"}, "ground_state": {"method": "r²SCAN", "program": "dft", "energy_above_hull_meV_per_atom": 0, "magnetic_order": "ferromagnetic"}, "notes_on_the_results": {"notes": ["With 2% less and more volume (steps of 0.02 in ln V), and the shape and atoms relaxed, in the same magnetic order, the pressure changes by +1.71 and −1.61 GPa, which is a bulk modulus of 83.0 GPa. Each 1% of volume changes a by 0.25% and c by 0.51%.", "The moments are too weak for a slope, at 0.030 μB per atom. From the squeezed cell to the stretched one, the integral of the spin density's size is 0.019, 0.030 and 0.036 μB per atom.", "Its elastic constants didn't settle whether the structure is mechanically stable, and these results are for it with its symmetry kept.", "The remaining notes are on the crystal's structure and ground state.", "DFT often gives a metal weak moments that the real one lacks, so this one's may not be real."]}, "run_times": {"this_property": ["r²SCAN relaxation in a fixed cell, 7 runs (52 atoms, 90 k-points, spin-polarised): from 2.6 min (3 steps) to 5.2 min (5 steps) on 16 vCPUs (AMD EPYC), summing to 27 min."]}}